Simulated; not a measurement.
{"material": "amorphous Sb₅₇In₁₁Te₁₈Se₁₄", "nominal_atomic_percent": {"In": 11.0, "Sb": 57.0, "Se": 14.0, "Te": 18.0}, "how_its_cells_were_made": "A learned potential (a NEP) cooled 6 melts of about 100 atoms (starting temperature 1200 K) at 0.7 to 6.3 K/ps, under 0.3 GPa, and another, PET-MAD, annealed them. VASP, in r²SCAN+rVV10 without spin, then relaxed each glass's atoms and volume at 0 K. The melts were cooled under a load, which was chosen to bring six trial glasses near their measured densities. So fast a quench leaves more disorder than a real glass has, and the composition may really crystallise or unmix.", "cell": "Number 6 of 6. One cell's values scatter about the glass's.", "atoms_in_the_cell": {"In": 11, "Sb": 57, "Se": 14, "Te": 18}, "structure": {"method": "A learned potential's quench, last relaxed in r²SCAN+rVV10 by our DFT code.", "cubic_cell_side_angstrom": 14.671, "positions_angstrom": {"In": [[2.54, 1.37, 11.57], [12.37, 3.9, 11.63], [6.9, 3.41, 7.48], [2.15, 10.04, 11.73], [5.63, 0.74, 9.38], [11.7, 8.79, 12.7], [2.01, 13.84, 4.06], [7.37, 8.27, 0.71], [5.42, 1.62, 13.65], [10.71, 0.14, 12.57], [2.25, 6.36, 10.58]], "Sb": [[5.54, 12.77, 5.04], [6.5, 0.8, 5.48], [14.3, 4.3, 6.34], [2.8, 9.1, 2.87], [12.35, 12.98, 1.84], [12.44, 14.38, 9.62], [11.28, 11.7, 12.29], [8.51, 7.51, 12.79], [4.02, 6.46, 2.8], [12.34, 2.27, 0.39], [14.62, 0.31, 7.87], [1.41, 5.31, 2.42], [13.69, 8.61, 7.84], [1.97, 3.66, 4.66], [12.15, 5.6, 8.22], [0.43, 7.28, 14.25], [10.92, 3.07, 2.78], [1.28, 12.24, 0.63], [6.6, 4.65, 4.04], [7.4, 12.81, 14.62], [0.92, 12.59, 11.91], [9.51, 14.55, 6.83], [12.37, 5.38, 3.6], [0.96, 3.29, 8.79], [0.77, 6.94, 6.23], [10.51, 6.18, 5.74], [13.57, 12.81, 6.14], [3.57, 6.34, 6.48], [8.88, 4.03, 10.33], [7.71, 4.49, 1.4], [12.12, 0.8, 4.09], [6.85, 5.27, 12.02], [0.39, 1.46, 3.6], [5.13, 2.14, 3.33], [4.86, 11.33, 0.05], [10.75, 6.47, 1.4], [0.21, 7.75, 3.51], [6.5, 8.4, 5.63], [13.38, 11.75, 10.29], [2.1, 13.94, 9.66], [4.48, 8.92, 7.65], [3.6, 4.63, 8.79], [5.22, 12.95, 10.74], [8.58, 10.32, 6.35], [0.59, 11.04, 7.75], [7.24, 1.61, 1.37], [5.75, 6.97, 9.96], [3.66, 3.2, 0.63], [1.36, 3.03, 13.62], [7.05, 9.34, 10.98], [8.82, 0.44, 3.76], [8.44, 1.26, 9.21], [0.24, 0.93, 0.75], [5.22, 5.64, 0.24], [7.9, 13.64, 11.85], [7.7, 6.71, 7.71], [10.52, 10.75, 2.59]], "Se": [[10.61, 14.63, 0.62], [9.25, 11.76, 10.62], [14.4, 8.52, 12.1], [4.12, 14.01, 12.92], [2.53, 6.08, 13.14], [4.99, 2.62, 11.17], [11.55, 3.24, 9.08], [2.03, 8.71, 9.47], [2.01, 9.65, 0.3], [11.72, 1.51, 6.52], [13.46, 11.86, 14.44], [5.7, 9.84, 2.01], [14.56, 5.1, 10.33], [3.27, 13.5, 6.47]], "Te": [[4.19, 13.6, 2.35], [12.03, 8.81, 5.58], [10.89, 6.56, 10.76], [9.76, 2.98, 12.84], [9.2, 10.67, 0.02], [2.75, 10.35, 5.84], [12.38, 8.73, 0.94], [0.41, 11.6, 3.31], [8.21, 12.36, 3.46], [4.72, 9.14, 12.77], [11.21, 12.22, 7.54], [13.14, 5.01, 14.19], [8.78, 7.6, 3.13], [9.3, 8.85, 8.7], [13.48, 1.11, 12.01], [3.72, 1.36, 7.27], [8.97, 3.52, 5.3], [7.09, 12.36, 7.68]]}}, "density": {"method": "The volume that VASP's r²SCAN+rVV10 gave after the learned potential's quench.", "known_error": "It was about 4% under the measured density in 32 chalcogenide glasses and films.", "g_per_cm3": 6.1}, "thermal_conductivity": {"method": "Calculated by the harmonic theory of Allen and Feldman, in r²SCAN+rVV10 without spin, by our plane-wave PAW DFT code. That relaxed the cell's atoms again at its volume, to 0.003 eV/Å, and found its force constants by perturbation theory, at 300 eV and Γ. They were interpolated to 4×4×4 wavevectors. The long-ranged forces of the Born charges are left out in this cell, where the filled and empty levels at that k-point, which may be a defect's, lie within 0.5 eV, and the levels there are smeared by 0.05 eV. A mode's diffusivity sums its couplings to the others by the heat flux, and we gave that sum's delta function a Gaussian's standard deviation of 0.3 meV, which is four spacings of the lower half of the modes. The modes have Bose–Einstein statistics, and the structure is frozen at every temperature. Anharmonicity, the long free paths of sound waves, any electrons' heat and a film's interfaces are left out.", "known_error": "It usually reads low, and it failed its check on changes. For about 35 chalcogenide glasses and films at room temperature, it gave a median of about 0.75 of the measured value, and 0.6 to 1.15 for eight in ten. Most bulk selenides read about 0.7, as did Ge₂Sb₂Te₅, the best-measured film, while one laboratory's films and two Te-rich glasses mostly read high. It followed the changes among bulk Ge–Ga–Se glasses, but among like tellurides it did worse than assuming none. Other temperatures are unchecked, and many such glasses soften or crystallise below 600 K.", "at_300_k_w_per_m_k": 0.186, "along_x_y_and_z_at_300_k_w_per_m_k": [0.19, 0.178, 0.191], "by_temperature_w_per_m_k": {"100 K": 0.173, "150 K": 0.181, "200 K": 0.184, "250 K": 0.185, "300 K": 0.186, "400 K": 0.187, "500 K": 0.187, "600 K": 0.188}}, "notes_on_the_results": {"remarks": ["5 of the 6 melts showed Bragg peaks at first, and ended amorphous only when cooled again, faster."]}, "run_times": ["r²SCAN+rVV10 relaxation, perturbation theory and Allen–Feldman sums in our DFT code (100 atoms): 1,048 s on 16 vCPUs (AMD EPYC)."]}